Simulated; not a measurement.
{"formula": "Ba2LaAuO6", "space_group": "Fm-3m", "property": "band gap", "method": {"name": "HSE06, without phonons or spin–orbit coupling, but for the values that name the coupling", "program": "dft", "known_error": "In our one test on a compound with trivalent Cu, Ag or Au, the mixed-valent AgO, HSE06's gap was a few tenths of an eV narrower than the measured one, though it often overstates other metals' gaps between d levels."}, "notes": ["If this gap lies between the filled and the empty d levels of Au, excitations within that shell can absorb light far below it.", "The change that spin–orbit coupling makes to the gap is from HSE06 made self-consistent with it."], "values": {"band_gap_eV": 3.54, "gap_type": "direct", "valence_top_at": "X", "conduction_bottom_at": "X", "least_direct_gap_eV": 3.54, "band_gap_with_spin_orbit_eV": 3.46, "gap_type_with_spin_orbit": "indirect, but nearly direct", "least_direct_gap_with_spin_orbit_eV": 3.48}, "structure": {"cell": {"a": 8.601}, "sites": [["Ba", "8c", 0.25, 0.25, 0.25], ["La", "4a", 0, 0, 0], ["Au", "4b", 0.5, 0.5, 0.5], ["O", "24e", 0.2683, 0, 0]], "relaxed_in": "r²SCAN", "starting_structure": "a calculated one from the Open Quantum Materials Database"}, "ground_state": {"method": "r²SCAN", "program": "dft", "energy_above_hull_meV_per_atom": 14, "band_gap_eV": 2.33, "band_gap_with_spin_orbit_eV": 2.25, "magnetic_order": "none"}, "notes_on_the_results": {"notes": ["The conduction bands are as low at Γ, to within 0.01 eV.", "In hindsight, the test on AgO probably shows no error of HSE06's."]}, "run_times": {"this_property": ["HSE06 single point (10 atoms, 4×4×4 k-mesh): 11 s on 16 vCPUs (AMD EPYC).", "HSE06 single point with band energies (10 atoms, 3×3×3 k-mesh, bands at 1 k-point): 11 s on 16 vCPUs (AMD EPYC).", "HSE06+SOC single point with band energies (10 atoms, 3×3×3 k-mesh, bands at 1 k-point): 50 s on 16 vCPUs (AMD EPYC).", "Together these used 19 vCPU-minutes."]}}